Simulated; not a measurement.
{"formula": "La2YbH8", "space_group": "Immm", "property": "band gap", "method": {"name": "HSE06, without phonons or spin–orbit coupling", "program": "dft", "known_error": "In our tests on two compounds of divalent ytterbium, HSE06's gap without spin–orbit coupling was 0.3 and 0.85 eV narrower than the measured one."}, "notes": ["HSE06's band edges were sought on its k-mesh, at points where the ground state's bands lie at or near their edges, and where its own levels pointed to a narrower gap. So a place that symmetry doesn't fix is usually taken from those bands, and is only rough.", "HSE06 with spin–orbit coupling isn't set up here for magnets.", "Spin–orbit coupling, which is left out, may change this gap.", "Coordinates of k are in the reciprocal axes of the conventional cell.", "The remaining notes are on the crystal's structure and ground state.", "r²SCAN binds trivalent Yb too weakly, by about 0.6 eV for each Yb atom beyond its usual error, and divalent YbCl₂ by 0.4, in our tests against measurement."], "caution": "Some of these results are doubtful; see the notes after them.", "values": {"band_gap_eV": 0.81, "gap_type": "indirect", "valence_top_at": "Γ", "conduction_bottom_at": "near k = (0.38, 0, 1)", "least_direct_gap_eV": 1.13, "least_direct_gap_at": "near k = (0.38, 0, 1)", "band_gap_with_spin_orbit_eV": null}, "structure": {"cell": {"a": 3.975, "b": 5.31, "c": 11.826}, "sites": [["La", "4i", 0, 0, 0.3262], ["Yb", "2a", 0, 0, 0], ["H", "4h", 0, 0.2455, 0.5], ["H", "4j", 0.5, 0, 0.1869], ["H", "8l", 0, 0.2598, 0.147]], "relaxed_in": "r²SCAN", "starting_structure": "a guess, made by putting other elements into another crystal's structure, and relaxing or resizing it with learned potentials"}, "ground_state": {"method": "r²SCAN", "program": "dft", "energy_above_hull_meV_per_atom": 0, "band_gap_eV": 0.0, "band_gap_with_spin_orbit_eV": 0.0, "magnetic_order": "ferromagnetic", "kind_of_order_is_decided_in_this_method": false}, "notes_on_the_results": {"notes": ["HSE06 loses the moments that r²SCAN has, so its result is for a state without any.", "The structure was relaxed as a metal's, since r²SCAN leaves it no gap.", "The remaining notes are on the crystal's structure and ground state.", "The magnetic order is undecided, since the lowest states are too close to rank with confidence. DFT often gives a metal weak moments that the real one lacks, so this one's may not be real.", "r²SCAN puts ytterbium's filled 4f states too high, which often closes a gap, and then makes its magnetic order unreliable. In that functional the crystal's electrons nearly fill whole bands, so the real one may well be a semiconductor.", "Spin–orbit coupling takes the ground state's density of states at the Fermi level from 0.35 to 0.63 per eV per atom. So large a change may come from a sharp peak, and is then unreliable.", "Its moment on Yb probably comes from its 4f states lying too high, since divalent Yb has none."]}, "run_times": {"this_property": ["HSE06 single point with band energies, 3 runs (11 atoms, 135 k-points, spin-polarised): from 3.5 min to 3.9 min (both of those: bands at 8 k-points) on 16 vCPUs, summing to 11 min."]}}